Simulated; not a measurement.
{"formula": "Sr2CaNpO6", "space_group": "P2_1/c", "property": "Mössbauer parameters", "of": {"nucleus": "237Np"}, "method": {"name": "r²SCAN", "program": "dft", "known_error": "In our tests its isomer shifts missed 6 measured ones by 6 mm/s on average, of a range of 92."}, "notes": ["The parameters are for atoms at rest. They are calculated with harder PAW data than usual. Velocities are for the γ ray of 59.54 keV. They are calculated without the U, on the structure and in the magnetic order that r²SCAN+U gave. The coupling is eQVzz, for the ground level's tabulated quadrupole moment Q of +3886 mb (Stone, IAEA, INDC(NDS)-0833, 2021).", "The isomer shift is against NpAl₂, from the density at the nucleus by a straight line that is fitted to the measured shifts of 6 sites. So few sites, of which only one is in a metal, make the known error itself unsure. The one of Np(VI) was missed by 16 mm/s when it was left out of the fit. We haven't compared this nucleus's calculated couplings with measured ones.", "Spin–orbit coupling is left out, which can move the gradients at and beside Np. In our tests it moved some heavy elements' by next to nothing, and Bi's in Bi₂Se₃ by over half.", "The gradients are those of the magnetic state, whose order, uneven filling of the orbitals or slight distortion can give a site a gradient or an asymmetry that the structure's symmetry forbids.", "The remaining notes are on the crystal's structure and ground state.", "The ground state's moments on neptunium are the spins alone, without the orbital moments that spin–orbit coupling brings. The real moments on neptunium, and their order, may be quite different, or they may vanish.", "With spin–orbit coupling a gap in r²SCAN+U is usually too narrow, so it needn't be nearer the real one than the gap without.", "r²SCAN+U can choose the wrong magnetic order, or give one to a crystal that really has none."], "caution": "The crystal's structure or ground state is in some doubt; see the notes after the results.", "structure": {"cell": {"a": 5.909, "b": 6.062, "c": 10.27, "beta": 124.99}, "sites": [["Sr", "4e", 0.2355, 0.0477, 0.7479], ["Ca", "2a", 0, 0, 0], ["Np", "2d", 0.5, 0, 0.5], ["O", "4e", 0.1706, 0.1889, 0.4523], ["O", "4e", 0.2546, 0.7207, 0.4412], ["O", "4e", 0.3663, 0.04, 0.266]], "relaxed_in": "r²SCAN+U (U = 1 eV on Np)", "starting_structure": "a calculated one from the Alexandria database"}, "values": {"sites": {"Np": {"isomer_shift_mm_per_s": -63, "quadrupole_coupling_mm_per_s": null}}}, "ground_state": {"method": "r²SCAN+U", "program": "dft", "energy_above_hull_meV_per_atom": 0, "magnetic_order": "ferromagnetic", "kind_of_order_is_decided_in_this_method": false}, "notes_on_the_results": {"notes": ["At Np the calculation gives a quadrupole coupling eQVzz of +17.67 mm/s, from Vzz = +9.03 at 42° to its shortest bond (to O) and η = 0.52, with Vzz in 10²¹ V/m².", "No quadrupole coupling is given as a value, since the f shell may be partly filled, and this calculation can't be relied on for which of its orbitals are filled.", "No hyperfine field is given, since at Np it usually comes mostly from the 5f electrons' orbital moment, which needs spin–orbit coupling.", "The remaining notes are on the crystal's structure and ground state.", "The magnetic order is undecided, since the lowest states are too close to rank with confidence.", "The electrons with a U may settle in several states, and this is the lowest that a search found in this cell."]}, "run_times": {"this_property": ["r²SCAN single point (20 atoms, 36 k-points, spin-polarised): 42 s on 4 vCPUs (Intel Xeon).", "r²SCAN single point (20 atoms, 140 k-points, spin-polarised): 60 s on 16 vCPUs (Intel Xeon).", "r²SCAN single point with electric field gradients (20 atoms, 140 k-points, spin-polarised, 800 eV cutoff): 40 s on 16 vCPUs (AMD EPYC).", "Together these used 29 vCPU-minutes."]}}